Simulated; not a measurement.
{"formula": "MoS2", "space_group": "P6_3/mmc", "property": "point defect", "of": {"defect": "Nd on Mo's site"}, "method": {"name": "HSE06 supercell at one k-point, with the atoms relaxed from where r²SCAN+rVV10 left them after a search in PBEsol, and corrected for its size, with r²SCAN+rVV10's changes of energy in a larger supercell of 114 atoms, with the 4f electrons of Nd held in the core, as many as Nd³⁺ has", "program": "VASP 6.6.1, with our DFT code for the band gap and the permittivities, and pydefect 0.10.1 for the correction", "known_error": "This sort of defect wasn't checked systematically, but donors' levels deeper than 0.1 eV were 0.3 eV from measured ones on average, and anion vacancies' 0.5 eV; any level at which the 4f shell of Nd gains or loses an electron is missing, and so is any charge that needs one; those tests had no larger supercell and no relaxation in the hybrid."}, "notes": ["Charges from +1 to −1 were calculated, in a supercell of 54 atoms whose images lie 9.5 Å apart. There, at one mean-value k-point, away from Γ, VASP relaxed 15 defect structures with PBEsol, and then, with r²SCAN+rVV10, the best at each charge that the defect held. A relaxation stops, often at its first step in the second functional, once it is predicted to gain under 4 meV more in the first or 8 meV in the second, and that gain is counted. One that runs out of steps may have up to 50 meV left. The size correction (after Kumagai and Oba) uses a static permittivity of 5.6 to 14.8 by axis."], "caution": "Some of these results are doubtful; see the notes after them.", "structure": {"cell": {"a": 3.176, "c": 12.514}, "sites": [["Mo", "2b", 0, 0, 0.25], ["S", "4f", "1/3", "2/3", 0.1258]], "relaxed_in": "r²SCAN+rVV10", "starting_structure": "a calculated one from the Materials Project"}, "values": {"host_band_gap_eV": 1.35, "stable_charges": [0, -1], "further_charges_may_be_stable": true, "transition_levels": [{"charges": "0/-1", "above_valence_band_eV": 0.08, "below_conduction_band_eV": 1.26}]}, "ground_state": {"method": "r²SCAN+rVV10", "program": "our DFT code", "energy_above_hull_meV_per_atom": 5, "magnetic_order": "none"}, "notes_on_the_results": {"notes": ["The perfect crystal gains by a distortion that a defect or a carrier set off in another calculation, so it is probably unstable at 0 K, and these numbers are for the undistorted form.", "VASP then relaxed the perfect cell and three of the defect's structures in HSE06, on the same lattice but without dispersion forces. The perfect cell's atoms moved by up to 0.02 Å, which gained 0.19 eV, and the defect's structures were given the same moves beforehand. The valence-band top is the perfect cell's highest level, moved by r²SCAN's step from its k-point to the true top. The gap of 1.35 eV is HSE06's by our DFT code on r²SCAN's structure, less the 0.09 eV by which relaxing narrowed it at the cell's k-point.", "With r²SCAN+rVV10, VASP also relaxed the states that are stable or nearly so in a larger supercell, of 114 atoms whose images lie 13.8 Å apart, and corrected them likewise. That changed their energies by −0.50 eV at 0 and −0.67 eV at −1. HSE06 wasn't run in that cell, and its energies at those charges are given the same changes. A still larger cell might move a level by up to as much again, either way.", "As the Fermi level rises through the gap, the defect's charge goes from 0 to −1. (0/−1) lies 0.08 eV above the valence-band top and 1.26 eV below the conduction-band bottom. No positive state was found to be stable in the gap.", "Counting from the valence-band top, the study from r²SCAN+rVV10's energies, in HSE06's gap of 1.44 eV on r²SCAN's structure, has (0/−1) at 0.15 eV.", "At a charge of −1, it has 6 S at 2.62 Å, where Mo had 6 S at 2.39 Å. At a charge of 0, with one unpaired electron and 87% of the atoms' spin on six Mo, it has 6 S at 2.64 Å, where Mo had 6 S at 2.39 Å.", "The defect's own relaxation in HSE06 gained 0.02 eV at +1, 0.01 eV at 0 and 0.01 eV at −1.", "The 4f electrons of Nd are held in the core, so any band edge, level or trapping that they would bring is left out. Not every starting structure settled in the search for a distortion that traps a hole at a charge of −1, so a lower state at a charge of 0 may have been missed.", "No charge more negative than −1 was calculated, though it may reach one, so a level may be missing. This Nd has three valence electrons fewer than the Mo that it replaces, so the defect could take electrons as far as a charge of −3, and may well have further acceptor levels. At a charge of 0 and −1 the larger supercell changed the energy by far more than is usual, so the two cells may have relaxed to different structures, and the energies and levels there are less sure. Only the nearest neighbours are listed, so longer bonds may be left out.", "The remaining notes are on the crystal's structure and ground state.", "The crystal lies 5 meV per atom above another structure of this formula, a measured one (COD 1531960) in space group P6_3/mmc too but with its atoms arranged differently.", "At its size, the gap in r²SCAN+rVV10 is typically 20 to 40% too narrow, by our tests, and can be under half the real one."]}, "run_times": {"this_property": ["Our DFT code, r²SCAN single point, 2 runs (6 atoms): 3 s (98 k-points) and 3 s (432 k-points) on 4 vCPUs.", "Our DFT code, r²SCAN single point with band energies, 4 runs (6 atoms): from 3 s (98 k-points, bands at 6 k-points) to 6 s (243 k-points, bands at 4 k-points) on 4 vCPUs, summing to 18 s.", "Our DFT code, HSE06 single point with band energies (6 atoms, 243 k-points, bands at 3 k-points): 27 s on 16 vCPUs (AMD EPYC).", "Our DFT code, r²SCAN DFPT Γ-point phonons, permittivity and Born charges with their ground state (6 atoms, 243 k-points, 243-point k-mesh for the density and further k-points of its own for the field's response): 13 s on 16 vCPUs (AMD EPYC).", "pydefect, finite-size charge corrections, 17 runs: 2 to 4 s each on 4 vCPUs, summing to 52 s.", "Its runs, timed or not, include those on the perfect crystal, and the semilocal search for the defect's structures."]}}